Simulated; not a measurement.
{"formula": "Ca2HfS4", "space_group": "Pbam", "property": "relaxed structure and formation energy", "method": {"name": "r²SCAN", "program": "dft", "known_error": "On compounds other than oxides and halides in our tests, it missed measured formation enthalpies by 0.06 eV per atom and volumes by 1.6% on average. Its competing phases and elements may have used any of our builds. Put on one zero, their energies agreed within 0.13 meV per atom in nine of ten, but about one magnetic run in fifty ended in another state."}, "notes": ["A learned potential took the relaxation's first steps, and DFT finished it. No distortion of lower symmetry was looked for, except any that an order of spins or orbitals brings, so the crystal may be unstable against one.", "The values with spin–orbit coupling rest on a further run, with no atom moved. All the others leave it out.", "The hull is built from a list of measured and predicted phases of these elements, in the same method. Most of those were relaxed by a learned potential and then loosely by DFT, which in a few left the potential's cell as it was.", "In our tests the cohesive energies of 22 transition metals missed by 0.4 eV per atom on average, and a compound carries its elements' errors in proportion.", "A label such as S1 counts that element's sites, in the structure's order.", "The formation energy is relative to fcc Ca, hcp Hf and orthorhombic S₈.", "The gap in r²SCAN is typically 20 to 30% too narrow, by our tests."], "structure": {"cell": {"a": 6.993, "b": 11.729, "c": 3.864}, "sites": [["Ca", "4g", 0.0939, 0.3171, 0], ["Hf", "2b", 0, 0, 0.5], ["S", "4g", 0.2357, 0.0458, 0], ["S", "4h", 0.1208, 0.7979, 0.5]], "relaxed_in": "r²SCAN", "before_relaxation": {"source": "a calculated one from the Alexandria database", "space_group": "Pbam", "cell": {"a": 7.021, "b": 11.756, "c": 3.873}, "sites": [["Ca", "4g", 0.0951, 0.3168, 0], ["Hf", "2b", 0, 0, 0.5], ["S", "4g", 0.2352, 0.0456, 0], ["S", "4h", 0.1203, 0.7975, 0.5]]}}, "values": {"formation_energy_eV_per_atom": -2.162, "energy_above_hull_meV_per_atom": 24, "cohesive_energy_eV_per_atom": 5.35, "band_gap_eV": 1.79, "gap_is_direct": true, "least_direct_gap_eV": 1.79, "density_g_per_cm3": 4.05, "volume_Å3_per_atom": 22.64, "magnetic_order": "none", "formation_energy_with_spin_orbit_eV_per_atom": -2.16, "band_gap_with_spin_orbit_eV": 1.78, "least_direct_gap_with_spin_orbit_eV": 1.78, "dimensions_of_bonding": 3, "is_polar": false, "nearest_neighbours_Å": {"Hf–S": 2.52, "Ca–S": 2.79}, "neighbours": {"Ca": "7 S at 2.79 to 3.33 Å", "Hf": "6 S (2 at 2.52 and 4 at 2.60 Å) [HfS₆ octahedron, angles 84 to 96°]", "S1": "2 Hf at 2.60 Å (96° apart) and 3 Ca (1 at 2.94, 1 at 2.98 and 1 at 3.33 Å)", "S2": "1 Hf at 2.52 Å and 4 Ca at 2.79 Å"}, "shortest_distances_of_other_pairs_Å": {"Ca–Ca": 3.83, "Hf–Hf": 3.86}, "lowest_mixture_of_other_formulas": [{"formula": "Ca6HfS8", "space_group": "Fm-3m", "share_of_atoms": 0.714, "formation_energy_eV_per_atom": -2.338, "structure_is_by_analogy": true}, {"formula": "HfS2", "space_group": "P-3m1", "share_of_atoms": 0.286, "formation_energy_eV_per_atom": -1.804, "structure_is_from": "the Materials Project"}], "energy_above_that_mixture_meV_per_atom": 24}, "notes_on_the_results": {"notes": ["Through its 7 S, Ca shares faces with 2 Ca, edges with 3 Ca and 4 Hf, and corners with 6 Ca and 2 Hf. Through its 6 S, Hf shares edges with 8 Ca and 2 Hf, and corners with 4 Ca.", "Another structure of this formula, one built by analogy with a form of Sc₂HfS₄, in space group Cmmm, lies 20 meV per atom below the crystal. That structure has a formation energy of −2.182 eV per atom and 24.9 Å³ per atom, and is listed with 7 atoms in its primitive cell. On its own mesh of k-points, that structure's gap is 2.1 eV in r²SCAN.", "No moments survive from a start with parallel spins.", "The band gap is direct, at Γ."]}, "run_times": {"relaxation_and_ground_state": ["The learned potential PET-MAD, first guess at the structure, which DFT may not use (14 atoms): 18 s on 4 vCPUs (Intel Xeon).", "r²SCAN single point, 3 runs (14 atoms): from 12 s (24 k-points) to 25 s (120 k-points) on 4 vCPUs (AMD EPYC), summing to 60 s.", "r²SCAN relaxation (14 atoms, 30 k-points, 5 steps): 22 s on 4 vCPUs (AMD EPYC).", "r²SCAN single point with band energies (14 atoms, 30 k-points, bands at 70 k-points): 11 s on 16 vCPUs (AMD EPYC).", "r²SCAN single point with band energies (14 atoms, 30 k-points, bands at 9 k-points): 14 s on 4 vCPUs (AMD EPYC).", "r²SCAN+SOC single point with band energies (14 atoms, 24 k-points, bands at 11 k-points): 10 s on 16 vCPUs (AMD EPYC).", "Together these used 13 vCPU-minutes."]}}